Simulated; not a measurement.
{"formula": "SrSnTeO6", "space_group": "P312", "property": "piezoelectric response", "method": {"name": "r²SCAN, from the Berry phases and stresses of strained cells, the Born charges and the vibrations at Γ, at 0 K", "program": "dft", "known_error": "In our tests of r²SCAN on three crystals like wurtzite, d₃₃ was 2 to 20% from the measured one, and a soft crystal's coefficients, or those whose electrons' and atoms' parts largely cancel, can be much further off."}, "notes": ["The coefficients are the independent ones of one domain, in Voigt's notation, with x along a and y in the plane of a and b. e is for a held strain, and d for a free crystal. Both change sign in the inverted crystal.", "The values leave out spin–orbit coupling.", "The remaining notes are on the crystal's structure and ground state.", "The gap in r²SCAN is typically 20 to 30% too narrow, by our tests."], "values": {"largest_longitudinal_e_C_per_m2": 0.17, "largest_longitudinal_d_pC_per_N": 1.4, "largest_shear_d_pC_per_N": 2.8, "size_of_hydrostatic_d_pC_per_N": 0.0, "largest_longitudinal_g_mV_m_per_N": 16.2, "largest_thickness_coupling_k2_percent": 0.1, "largest_shear_thickness_coupling_k2_percent": 0.5, "largest_clamped_film_e31f_C_per_m2": 0.25, "largest_harvesting_figure_GPa": 0.73, "e_C_per_m2": {"e14": -0.04, "e22": 0.17}, "d_pC_per_N": {"d14": -0.1, "d22": 1.4}, "elastic_constants_GPa": {"C11": 229, "C12": 109, "C13": 53.0, "C33": 104, "C44": 41.3, "C15": -14.9}}, "structure": {"cell": {"a": 5.319, "c": 5.368}, "sites": [["Sr", "1a", 0, 0, 0], ["Sn", "1d", "1/3", "2/3", 0.5], ["Te", "1f", "2/3", "1/3", 0.5], ["O", "6l", 0.3847, 0.0186, 0.705]], "relaxed_in": "r²SCAN", "starting_structure": "a calculated one, made by putting other elements into a structure from the Materials Project or the Crystallography Open Database and relaxing it with the learned potential PET-OMat"}, "ground_state": {"method": "r²SCAN", "program": "dft", "energy_above_hull_meV_per_atom": 0, "magnetic_order": "none"}, "notes_on_the_results": {"notes": ["The longitudinal e is largest in size along the lattice's [1 −1 0], at +0.17 C/m². Of that, −0.01 comes from the electrons with the atoms held, and +0.18 from the atoms' shifts, to which the vibration at 288 cm⁻¹ (51% O and 42% Sn, by kinetic energy) gives +0.44.", "A plate's most nearly longitudinal thickness vibration has a coupling k² of up to 0.1%, with the plate's normal along the lattice's [1 −1 0]. Along it, the static permittivity with the cell held is 9.5, and the stiffness against stretching is 229 GPa. A shear thickness vibration's k² is up to 0.5%, with the normal along a. Its motion is along (x, y, z) = (0.00, 1.00, 0.00), with an e of 0.17 C/m² in size and a stiffness at zero field of 59.6 GPa. The static permittivity along that normal is 9.5.", "In a film that its substrate holds in the plane, the transverse coefficient e₃₁,f, which is the charge on its faces for a stretch in the plane, is up to 0.25 C/m² in size, with the film's normal along the lattice's [1 −1 0]. With that normal, e₃₁,f is −0.25 C/m² for a stretch along (x, y, z) = (0.49, 0.86, 0.15), against −0.03 for one across that. Of the −0.25, +0.01 comes from the electrons with the atoms held, and −0.26 from the atoms' shifts, to which the vibration at 288 cm⁻¹ (51% O and 42% Sn, by kinetic energy) gives −0.66. The harvesting figure e₃₁,f²/ε is up to 0.73 GPa, with the normal along the lattice's [1 −1 0], where the film's relative permittivity is 9.6.", "In size, the largest longitudinal d is 1.4 pC/N, along the lattice's [1 −1 0]. The largest voltage coefficient g of a plate with electrodes on its faces, which is d over the free crystal's permittivity, both along its normal, is 16.2 mV m/N, along the lattice's [1 −1 0]. The largest shear coefficient of any cut is 2.8 pC/N in size, with the field along a, and the shear in a plane that contains the field. The crystal isn't polar, so an equal pressure on all sides gives no polarisation."]}, "run_times": {"this_property": ["r²SCAN DFPT Γ-point phonons, permittivity and Born charges with their ground state (9 atoms, 81 k-points, further k-points of its own for the field's response): 53 s on 4 vCPUs (Intel Xeon 6975P-C).", "r²SCAN single point with Berry-phase polarisation, 5 runs (9 atoms, 5×5×5 k-mesh): 8 to 13 s each on 4 vCPUs (AMD EPYC), summing to 58 s.", "Together these used 7.4 vCPU-minutes."]}}